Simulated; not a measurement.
{"step": "Si2Cl6* → SiCl2SiCl3* + Cl*", "covered_by": "Co*, 6 in the cell, or 5.4 a nm²", "face": "CoSi₂(111)", "about": "Part of a network of reactions for the thermal atomic layer deposition of CoSi2 on itself. The slab was cut from the crystal at rev-vdW-DF2's lattice (a = 5.349 Å), and is 10.7 Å thick, with its lowest 50% of atoms held and Si outermost. In rev-vdW-DF2 it had the lowest surface energy of 18 endings of 9 low-index faces that aren't polar, each in its smallest cell, at chemical potentials midway between those of the film's equilibria with its two neighbouring solids. In rev-vdW-DF2's tests of this slab with Cl, CO and an adatom, a finer k-mesh than the energies' moved an energy of adsorption by up to 0.02 eV (1.6%), a wider cell (where the site was the same) by 0.01 eV (1.2%), and more held layers by 0.09 eV (7.5%), where the percentages are of those energies' mean size.", "method": "Plane-wave PAW DFT in our DFT code. rev-vdW-DF2 made the structures and vibrations, from starts that learned potentials proposed, and r²SCAN+rVV10, optB88-vdW and RPBE are single points on those structures. optB88-vdW is close kin to rev-vdW-DF2, so their agreement shows little. RPBE has no dispersion, so it binds large fragments too weakly, to the slab and to each other. A star marks what is adsorbed. Energies are electronic, with no zero-point energy unless they say so. PET-MAD ran with D3 dispersion. The slab is Co36Si72, with its lowest 54 atoms held, in a cell of 1.12 nm² by 30 Å, with a dipole correction. Its k-mesh is 2×2 shifted for structures and 3×3 shifted for energies, which are extrapolated from a Gaussian smearing of 0.2 eV. Each energy had a search for lower electronic states. rev-vdW-DF2's also tested for a magnet, and the other methods have spin only where it found one. But r²SCAN+rVV10, which favours magnets, was tried with spin on this layer in any case. In a bond or a structure the slab's atoms are marked (s) and the layer's (l), and z is from the slab's highest atom under the layer alone. Atoms count as bonded within 1.22 times the sum of their covalent radii plus 0.1 Å, and hollows of different stacking aren't told apart. Wavenumbers are with the slab held still, so by the reduced mass the stretch of a bond to one of its atoms is too low, by up to about half where that atom is much the lighter. The layer is held still too, so the stretch of a heavy atom's bond to one of its light atoms can be several times too low. The layer serves as the surface. Its atoms stay near their places in the lowest arrangement found in which all touch the slab, and none of the slab's moves by over about 1.8 Å. Each energy is taken against that layer alone. Whatever the equation names is added to the whole layer. Whether such a layer would form, or last at a process's temperature, isn't tested here. Each reactant and product is at its lowest found, in a cell of its own with the whole layer. But Si2Cl6* was sought by landing the free molecule, so a lower form may lie behind a barrier. A path may pass through such a form, and the values still count from the given one.", "the_layer_alone_in_rev-vdW-DF2": {"copies_by_their_bonds": {"Co to 3 Co and 4 Si": 6}}, "search": "The learned potential PET-MAD began 18 scans and 40 guesses with the bonds half made, and refined the lowest. DFT tried 2 of its lowest paths, and a lower one may exist. Moves between sites are taken to be faster than the step.", "known_errors": ["Against 15 barriers of small molecules on Ru, Rh, Ir and NiAl, derived from measurements (three are those of functionals that match molecular beams, one of them RPBE), the mean absolute error was 0.41 eV (46% of the mean size) in rev-vdW-DF2, 0.50 (55%) in r²SCAN+rVV10, 0.35 (39%) in optB88-vdW and 0.16 (18%) in RPBE. On average rev-vdW-DF2 put the 7 from the gas 0.56 eV (77%) too low, the 5 splittings on the surface 0.29 eV (31%) too low and the 3 recombinations 0.28 eV (22%) too high. In rev-vdW-DF2, 29 differences between them of over 0.2 eV (0.87 on average) were 58% off, and 86% had the right sign. So rev-vdW-DF2 missed our pass mark (0.2 eV and 25%, with differences under 50% off and 85% right in sign). RPBE met it. Trends between faces are barely tested. No measured case had a halogen, a precursor or a large ligand, or was on Mo or a silicide.", "That check is of clean faces. Among spectators only two values were checked, water's binding among O on Ru and CO's barrier to burning among O on Rh (with 0.44 of a layer, against the measured 0.5), and the mean absolute error was 0.18 eV (20% of the mean size) in rev-vdW-DF2, 0.33 (37%) in r²SCAN+rVV10, 0.18 (21%) in optB88-vdW and 0.27 (30%) in RPBE. These are too few for a pass.", "A lower arrangement may exist. A fragment that is no step's reactant has seldom had such a start.", "Of 161 random states and tops on covered faces, a search twice as long from another seed found one lower by over 0.1 eV for 29 (18%), by 1.12 eV at most, and only a higher one for 25. It found one for 1 of the 2 that had none.", "In 14 random cases with no spin in the narrower cells, VASP's r²SCAN+rVV10 gave the saddles' heights over their two ends within 0.008 eV of this program's on average (1.0% of their mean size), and 0.04 eV at worst."], "outcome": "The top is a saddle that was converged on DFT's forces, with a negative curvature along its mode. DFT relaxations from its two sides gave the structures before and after it. Those could stop at 0.05 eV/Å, so either may be a shelf and no true minimum. The saddle's mode hardly changes the reacting Cl–Si distance, so it's mainly another motion, such as a turn, a slide or an approach to the slab.", "top_above_the_reactants_eV": {"covered": {"rev-vdW-DF2": 0.05, "r²SCAN+rVV10": 0.08, "optB88-vdW": 0.1, "RPBE": 0.24, "range": "0.19 eV, 162% of their mean size (0.05 eV without RPBE)"}, "clean": {"rev-vdW-DF2": 0.85, "r²SCAN+rVV10": 0.83, "optB88-vdW": 0.93, "RPBE": 1.33}}, "top_above_the_free_molecule_eV": {"covered": {"rev-vdW-DF2": -1.11, "r²SCAN+rVV10": -1.02, "optB88-vdW": -1.13, "RPBE": 0.57, "range": "1.70 eV, 178% of their mean size (0.11 eV without RPBE)", "signs": "differ, but only by RPBE's"}, "clean": {"rev-vdW-DF2": 0.36, "r²SCAN+rVV10": 0.32, "optB88-vdW": 0.28, "RPBE": 1.71}}, "rise_of_the_top_from_the_clean_face_eV": {"rev-vdW-DF2": -1.46, "r²SCAN+rVV10": -1.34, "optB88-vdW": -1.41, "RPBE": -1.13, "range": "0.33 eV, 25% of their mean size (0.12 eV without RPBE)", "signs": "agree"}, "rates": {"about": "By transition-state theory, at kT/h over the highest in free energy of the top and the two sides, with no tunnelling, diffusion or count of equivalent paths. Where two fragments meet, a constant is per site, and is to be multiplied by both coverages. The adsorbate's atoms vibrate harmonically on a rigid slab, with imaginary modes and those under 50 cm⁻¹ raised to that, which understates the entropy of what is loosely bound. They leave out the layer's own vibrations and the entropy of its arrangements. The products apart have no energy here, so no rise to them is counted.", "°C": [200, 300, 400], "forward": {"rev-vdW-DF2_zero_point_change_to_the_top_eV": -0.01, "rev-vdW-DF2_prefactor_over_the_top_at_300_°C_per_s": "1.6e+12", "log10_rate_constant_per_s": {"rev-vdW-DF2": [11.8, 11.9, 11.9], "r²SCAN+rVV10": [11.5, 11.6, 11.7], "optB88-vdW": [11.2, 11.4, 11.5], "RPBE": [9.7, 10.2, 10.5], "range": [2.1, 1.7, 1.4], "range_without_RPBE": [0.6, 0.5, 0.4]}}, "from_the_gas": {"about": "Of an ideal gas that is trapped at every collision, and then either leaves or takes this step, on 15 sites a nm².", "collisions_per_site_and_s_at_10_Pa": [4900.0, 4500.0, 4100.0], "log10_chance_per_collision": {"rev-vdW-DF2": [0.0, 0.0, 0.0], "r²SCAN+rVV10": [0.0, 0.0, 0.0], "optB88-vdW": [0.0, 0.0, 0.0], "RPBE": [-12.0, -10.7, -9.8], "range": [12.0, 10.7, 9.8], "range_without_RPBE": [0.0, 0.0, 0.0]}}}, "in_rev-vdW-DF2": {"apart": {"Si2Cl6*": "Cl to 1 Co (×3)", "Cl*": "Cl to 2 Co"}, "along_the_path": {"before": {"eV_against_the_top_on_the_structures_mesh": -0.05, "parting_Cl1–Si2_Å": 2.08, "bonded": "Cl to 1 Co (×3)"}, "top": {"eV_against_the_top_on_the_structures_mesh": 0.0, "parting_Cl1–Si2_Å": 2.08, "bonded": "Cl to 1 Co (×4)"}, "after": {"eV_against_the_top_on_the_structures_mesh": -1.34, "parting_Cl1–Si2_Å": 3.06, "bonded": "Cl to 2 Co; Si to 1 Co and 1 Si; Cl to 1 Co (×3)"}}, "at_the_top": {"bonds_to_the_slab_Å": {"Cl1–Co(l)": [2.33], "Cl4–Co(l)": [2.34], "Cl6–Co(l)": [2.32], "Cl8–Co(l)": [2.47]}, "own_bonds_Å": {"Cl1–Si2": 2.08, "Si2–Cl3": 2.07, "Si2–Cl4": 2.13, "Si2–Si5": 2.37, "Si5–Cl6": 2.08, "Si5–Cl7": 2.06, "Si5–Cl8": 2.1}, "bader_charge_e": -0.21, "bader_charges_e": {"Cl1": -0.71, "Si2": 1.99, "Cl3": -0.71, "Cl4": -0.69, "Si5": 2.04, "Cl6": -0.71, "Cl7": -0.71, "Cl8": -0.71}, "work_function_eV": {"the_layer_alone": 4.79, "with_it": 4.31}, "wavenumbers_cm-1": "48i 32 40 48 64 73 83 91 96 117 118 152 163 184 194 208 213 276 379 477 496 501 521 546", "structure_Å": "Cl1 0.00 0.00 2.61; Si2 0.31 -1.92 3.35; Cl3 -0.30 -1.78 5.32; Cl4 -1.05 -3.42 2.67; Si5 2.63 -2.38 3.51; Cl6 2.96 -4.24 2.62; Cl7 3.18 -2.58 5.48; Cl8 3.95 -0.93 2.76; Co(l) 0.54 -0.54 0.40; Co(l) -1.31 -3.84 0.38; Co(l) 2.51 -3.91 0.37; Co(l) 4.43 -0.55 0.37"}}, "notes": ["Si2Cl6* is bound differently on the clean face (no bond to the slab), so the two faces' values are of unlike states.", "Si2Cl6* is taken as it lands from the gas, with no full bond from its Si to the slab. A form with one may be much lower, and may be the one in which it lands on another face.", "In RPBE the reactant lies above the free molecule at this structure, so barriers and rates from that state mean little there."], "doubts": ["Some of these results are doubtful; see the notes after them."], "notes_on_the_results": {"doubts": ["Si2Cl6* has a moment in r²SCAN+rVV10 that differs from rev-vdW-DF2's by over 2 μB, so that energy may include the slab's own magnetism.", "Cl* has a moment in r²SCAN+rVV10 that differs from rev-vdW-DF2's by over 2 μB, so that energy may include the slab's own magnetism.", "The top has a moment in r²SCAN+rVV10 that differs from rev-vdW-DF2's by over 2 μB, so that energy may include the slab's own magnetism.", "The layer alone has a moment in r²SCAN+rVV10 that differs from rev-vdW-DF2's by over 2 μB, so that energy may include the slab's own magnetism."]}, "run_times": ["a search for a fragment's layers with the learned potential PET-MAD (134 atoms): 1,951 s on 16 vCPUs (AMD EPYC).", "anneals by molecular dynamics, and relaxations with a learned potential, and not DFT (114 atoms): 98 s on one shared H100.", "relaxations with a learned potential, and not DFT (114 atoms): 1 s on one shared H100.", "rev-vdW-DF2 relaxation of a slab in our DFT code, 4 runs (114 atoms): 121 to 277 s each on 16 vCPUs (AMD EPYC).", "rev-vdW-DF2 single point on a slab in our DFT code, with a search for lower electronic states, 4 runs (114 to 122 atoms): 42 to 898 s each on 16 vCPUs (AMD EPYC, Intel Xeon).", "a search for a fragment's poses with the learned potential PET-MAD (122 atoms): 1,405 s on 16 vCPUs (Intel Xeon).", "a search for a step's saddles with the learned potential PET-MAD (122 atoms): 2,287 s on 16 vCPUs (AMD EPYC).", "rev-vdW-DF2 search for a saddle and its ends in our DFT code, with the learned potential PET-MAD choosing the steps (122 atoms): 2,459 s on 16 vCPUs (Intel Xeon).", "r²SCAN+rVV10 single point on a slab in our DFT code, with a search for lower electronic states, 2 runs (114 to 122 atoms): 181 s each on 16 vCPUs (AMD EPYC).", "optB88-vdW single point on a slab in our DFT code, with a search for lower electronic states, 2 runs (114 to 122 atoms): 96 to 183 s each on 16 vCPUs (Intel Xeon).", "RPBE single point on a slab in our DFT code, with a search for lower electronic states, 2 runs (114 to 122 atoms): 46 to 85 s each on 16 vCPUs (AMD EPYC, Intel Xeon).", "r²SCAN+rVV10 single point on a slab in our DFT code, with a search for lower electronic states, 2 runs (114 to 122 atoms): 613 to 642 s each on 32 vCPUs (AMD EPYC, Intel Xeon).", "rev-vdW-DF2 force constants of an adsorbate by finite differences in our DFT code, 2 runs (122 atoms): 652 to 841 s each on 16 vCPUs (Intel Xeon)."]}